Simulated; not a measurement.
{"formula": "RbTbS2", "space_group": "R-3m", "property": "band gap under pressure", "method": {"name": "r²SCAN+rVV10, from cells of slightly less and more volume with the shape and atoms relaxed, at 0 K", "program": "our DFT code", "known_error": "In our tests of r²SCAN on nine mostly stiff crystals without moments, the gap's dE/d ln V was on average 1.0 eV from the measured one and its dE/dP 7 meV per GPa, though a soft crystal's error per GPa can be many times that; none of those tests used our PAW files with 4f in the core."}, "notes": ["With 4f held in the core, the band edges are those of the other electrons, and the real crystal may have a 4f level between them.", "The remaining notes are on the crystal's structure and ground state.", "Tb is calculated as trivalent, with its 4f electrons held in the core, so their moment and levels are left out. Its PAW file is pslibrary's, regenerated with an added f projector that was set by agreement with VASP.", "The gap in r²SCAN+rVV10 is usually too narrow, but the 4f levels that are left out, above all Pr's and Tb's, can really lie inside a wide gap, and make the real one narrower still."], "values": {"gap_slope_with_pressure_meV_per_GPa": -44.5, "gap_slope_with_log_volume_eV": 2.18, "least_direct_gap_slope_with_log_volume_eV": 2.36, "hydrostatic_bulk_modulus_GPa": 48.9}, "structure": {"cell": {"a": 4.058, "c": 22.838}, "sites": [["Rb", "3a", 0, 0, 0], ["Tb", "3b", 0, 0, 0.5], ["S", "6c", 0, 0, 0.2315]], "relaxed_in": "r²SCAN+rVV10", "starting_structure": "a measured one from the Crystallography Open Database"}, "ground_state": {"method": "r²SCAN+rVV10", "program": "our DFT code", "energy_above_hull_meV_per_atom": 0, "band_gap_eV": 2.58, "magnetic_order_without_4f_moments": "none"}, "notes_on_the_results": {"notes": ["With 2% less and more volume (steps of 0.02 in ln V), and the shape and atoms relaxed, the pressure changes by +1.02 and −0.93 GPa, which is a bulk modulus of 48.9 GPa. Each 1% of volume changes a by 0.32% and c by 0.36%.", "The r²SCAN+rVV10 gap changes by −45 meV when squeezed and by +42 meV when stretched, so dE/d ln V is 2.18 eV and dE/dP is −44.5 meV per GPa.", "The least direct gap changes by −49 meV when squeezed and by +46 meV when stretched, so its dE/d ln V is 2.36 eV and its dE/dP is −48.2 meV per GPa."]}, "run_times": {"this_property": ["Our DFT code, r²SCAN+rVV10 relaxation in a fixed cell, 5 runs (4 atoms, 392 k-points): from 7 s (1 step) to 13 s (3 steps) on 4 vCPUs (AMD EPYC), summing to 52 s.", "Our DFT code, r²SCAN+rVV10 single point with band energies, 3 runs (4 atoms, 100 k-points, bands at 39 k-points): 6 to 7 s each on 4 vCPUs (AMD EPYC), summing to 19 s.", "Together these used 4.7 vCPU-minutes."]}}